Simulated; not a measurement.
{"formula": "Sc3Ag2Al7", "space_group": "R-3m", "property": "relaxed structure and formation energy", "method": {"name": "r²SCAN", "program": "dft", "known_error": "On alloys and other crystals with few anions or none in our tests, it missed measured formation enthalpies by 0.05 eV per atom and volumes by 1.5% on average. Its competing phases and elements may have used any of our builds. Put on one zero, their energies agreed within 0.13 meV per atom in nine of ten, but about one magnetic run in fifty ended in another state."}, "notes": ["A learned potential took the relaxation's first steps, and DFT finished it. No distortion of lower symmetry was looked for, except any that an order of spins or orbitals brings, so the crystal may be unstable against one.", "The hull is built from a list of measured and predicted phases of these elements, in the same method. Most of those were relaxed by a learned potential and then loosely by DFT, which in a few left the potential's cell as it was.", "In our tests the cohesive energies of 22 transition metals missed by 0.4 eV per atom on average, and a compound carries its elements' errors in proportion.", "The states at the Fermi level are averaged over about 0.1 eV.", "A label such as Sc1 counts that element's sites, in the structure's order.", "The formation energy is relative to hcp Sc (ferromagnetic in r²SCAN, unlike the real metal; the moments lower that metal by about 40 meV per Sc atom), fcc Ag and fcc Al.", "Our list of phases has no other structure of this formula, so none was compared."], "values": {"formation_energy_eV_per_atom": -0.404, "energy_above_hull_meV_per_atom": 25, "cohesive_energy_eV_per_atom": 3.98, "band_gap_eV": 0.0, "states_at_fermi_level_per_eV_per_atom": 0.39, "unenhanced_sommerfeld_coefficient_mJ_per_K2_per_mol_of_atoms": 0.92, "density_g_per_cm3": 4.19, "volume_Å3_per_atom": 17.82, "magnetic_order": "none", "dimensions_of_bonding": 3, "is_polar": false, "nearest_neighbours_Å": {"Al–Al": 2.63, "Ag–Al": 2.66, "Sc–Al": 3.08, "Sc–Ag": 3.1}, "neighbours": {"Sc1": "6 Ag at 3.10 Å, 12 Al at 3.46 Å and 2 Sc at 3.69 Å", "Sc2": "12 Al (6 at 3.08, 3 at 3.09 and 3 at 3.16 Å) and 4 Sc (3 at 3.32 and 1 at 3.69 Å)", "Ag": "6 Al (3 at 2.66 and 3 at 2.70 Å), 3 Sc at 3.10 Å and 3 Ag at 3.10 Å", "Al1": "6 Al at 2.63 Å and 6 Sc at 3.16 Å [icosahedron]", "Al2": "5 Al (3 at 2.63 and 2 at 2.74 Å), 2 Ag at 2.66 and 2.70 Å and 5 Sc (2 at 3.08, 1 at 3.09 and 2 at 3.46 Å) [icosahedron]"}, "lowest_mixture_of_other_formulas": [{"formula": "ScAl3", "space_group": "Pm-3m", "share_of_atoms": 0.667, "formation_energy_eV_per_atom": -0.481, "structure_is_from": "the Materials Project"}, {"formula": "ScAg2Al", "space_group": "Fm-3m", "share_of_atoms": 0.333, "formation_energy_eV_per_atom": -0.327, "structure_is_from": "the Materials Project"}], "energy_above_that_mixture_meV_per_atom": 25}, "structure": {"cell": {"a": 5.368, "c": 25.717}, "sites": [["Sc", "3a", 0, 0, 0], ["Sc", "6c", 0, 0, 0.1436], ["Ag", "6c", 0, 0, 0.3351], ["Al", "3b", 0, 0, 0.5], ["Al", "18h", 0.1631, 0.8369, 0.2483]], "relaxed_in": "r²SCAN", "before_relaxation": {"source": "a calculated one from the Alexandria database", "space_group": "R-3m", "cell": {"a": 5.394, "c": 25.878}, "sites": [["Sc", "3a", 0, 0, 0], ["Sc", "6c", 0, 0, 0.1438], ["Ag", "6c", 0, 0, 0.3353], ["Al", "3b", 0, 0, 0.5], ["Al", "18h", 0.1628, 0.8372, 0.2478]]}}, "notes_on_the_results": {"notes": ["No lower state came from starting with parallel or opposed spins."]}, "run_times": {"relaxation_and_ground_state": ["The learned potential PET-MAD, first guess at the structure, which DFT may not use (12 atoms): 15 s on 4 vCPUs (AMD EPYC).", "r²SCAN single point, 9 runs (12 atoms): from 8 s (49 k-points, spin-polarised) to 21 s (196 k-points, spin-polarised, light settings) on 4 vCPUs (AMD EPYC), summing to 1.9 min.", "r²SCAN single point, 3 runs (24 atoms, spin-polarised, light settings): from 10 s (98 k-points) to 17 s (100 k-points) on 16 vCPUs (AMD EPYC), summing to 39 s.", "r²SCAN relaxation (12 atoms, 196 k-points, 5 steps): 7 s on 16 vCPUs (AMD EPYC).", "r²SCAN single point with band energies (12 atoms, 242 k-points, bands at 150 k-points): 11 s on 16 vCPUs (AMD EPYC).", "Together these used 24 vCPU-minutes."]}}